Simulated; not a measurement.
{"formula": "Rh2CoSb", "space_group": "I4/mmm", "property": "Raman spectrum", "method": {"name": "harmonic modes at Γ, from force constants by displacements in r²SCAN", "program": "The DFT code, with our own scripts for the modes and their symmetries", "known_error": "In our tests on 8 metals, half of 23 measured Raman lines were met within 2.1%, but three were 13 to 15% off."}, "notes": ["The lines' areas aren't calculated.", "Scattering by magnons is left out.", "The k-points can move a metal's low modes far: in our tests a denser mesh raised one by half in one metal, and made a large imaginary one real in another.", "Wavevectors q are in the reciprocal axes of the conventional cell.", "The values leave out spin–orbit coupling.", "The remaining notes are on the crystal's structure and ground state.", "r²SCAN puts the magnetic metals Cr, Fe and Co too low in energy beside many of their compounds, so one that has been made can seem unstable, most of all where that element is among its competing phases.", "r²SCAN can give a metal moments that are too large, or that the real one lacks, and can choose the wrong order."], "caution": "Some of these results are doubtful; see the notes after them.", "values": {"lines_allowed_by_symmetry": 2, "strongest_line_cm-1": null, "strongest_line_percent_of_area": null, "strongest_line_efficiency_1e-9_per_cm_per_sr": null, "total_efficiency_1e-9_per_cm_per_sr": null, "lines": [{"frequency_cm-1": 99, "symmetry": "B1g", "kinetic_energy_and_motion": "Rh 100%"}, {"frequency_cm-1": 209, "symmetry": "Eg", "kinetic_energy_and_motion": "Rh 100%"}], "optical_modes_by_where_symmetry_allows_them": {"Raman": "B1g + Eg", "infrared": "2A2u + 2Eu"}}, "structure": {"cell": {"a": 4.026, "c": 7.189}, "sites": [["Rh", "4d", 0, 0.5, 0.25], ["Co", "2a", 0, 0, 0], ["Sb", "2b", 0, 0, 0.5]], "relaxed_in": "r²SCAN", "starting_structure": "a calculated one from the Materials Cloud three-dimensional crystals database, as copied in the data set Massive Atomic Diversity"}, "ground_state": {"method": "r²SCAN", "program": "dft", "energy_above_hull_meV_per_atom": 46, "magnetic_order": "ferromagnetic"}, "notes_on_the_results": {"notes": ["In r²SCAN the crystal has no gap, so any laser would be in resonance.", "Its harmonic spectrum, by frozen waves, has a mode of 54i cm⁻¹ at q = (1/2, 1/2, 0), so the crystal may distort at 0 K, and all of this is for the undistorted structure. r²SCAN can invent an imaginary mode in a magnetic metal: in our test it gave a stable ferromagnet (hcp Co) a large one, in two programs."]}, "run_times": {"this_property": ["r²SCAN finite-difference Γ-point phonons with their ground state (4 atoms, 3,456 k-points, spin-polarised): 4.2 min on 16 vCPUs (AMD EPYC)."]}}